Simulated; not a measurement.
{"formula": "Na2EuIO6", "space_group": "P2_1/c", "property": "magnetic ground state among collinear orders", "method": {"name": "r²SCAN", "program": "dft", "known_error": "On compounds whose moments are Eu's in our tests, it told rightly whether a magnet has a net moment or is an antiferromagnet in 40 of 65, gave a net moment to 25 of the 51 antiferromagnets, and gave moments to all 6 that have no magnetic order. Its competing phases and elements may have used any of our builds. Put on one zero, their energies agreed within 0.13 meV per atom in nine of ten, but about one magnetic run in fifty ended in another state."}, "notes": ["The moments are spins alone, and a site's is that within a sphere whose radius is about 0.4 of its atom's shortest bond.", "A label such as O2 counts that element's sites, in the structure's order.", "The values with spin–orbit coupling rest on a further run, with no atom moved and the spins started along c. All the others leave it out.", "r²SCAN puts Eu's filled 4f levels too high, which narrows the gap of a compound of divalent Eu or closes it, and its volume can be 5% too small. It also binds trivalent Eu too weakly, by about 0.6 eV for each Eu atom beyond its usual error, in our test against measurement.", "Beside the open 4f shell of trivalent Ce, Eu or Yb, the gap in r²SCAN usually opens at the 4f levels, and was 4 to 8 times too narrow in our tests on five oxides."], "caution": "Some of these results are doubtful; see the notes after them.", "values": {"magnetic_order": "ferromagnetic", "kind_of_order_is_decided_in_this_method": true, "net_moment_μB_per_formula_unit": 6.0, "magnetisation_T": 0.54, "site_moments_μB": {"Eu": 5.93, "O2": -0.03}, "with_spin_orbit": {"sizes_of_spin_moments_μB": {"Eu": 5.9}, "net_spin_moment_μB_per_formula_unit": 5.98}, "without_it_on_the_same_k_points": {"sizes_of_spin_moments_μB": {"Eu": 5.93}, "net_spin_moment_μB_per_formula_unit": 6.0}, "list_of_orders": [{"order": "parallel spins", "energy_meV_per_magnetic_atom": 0}, {"order": "spins opposed in none of the Eu–Eu pairs at 5.62 Å, half at 5.68 Å and none at 5.73 Å", "energy_meV_per_magnetic_atom": 1.2}, {"order": "spins opposed in all of the Eu–Eu pairs at 5.62 Å, half at 5.68 Å and none at 5.73 Å", "energy_meV_per_magnetic_atom": 1.7}, {"order": "spins opposed in none of the Eu–Eu pairs at 5.62 Å, all at 5.68 Å and none at 5.73 Å", "energy_meV_per_magnetic_atom": 2.3}]}, "structure": {"cell": {"a": 5.62, "b": 5.733, "c": 9.795, "beta": 124.88}, "sites": [["Na", "4e", 0.2572, 0.0402, 0.7471], ["Eu", "2a", 0, 0, 0], ["I", "2d", 0.5, 0, 0.5], ["O", "4e", 0.181, 0.0395, 0.278], ["O", "4e", 0.273, 0.6822, 0.0438], ["O", "4e", 0.3865, 0.2312, 0.0592]], "relaxed_in": "r²SCAN", "starting_structure": "a guess, made by putting other elements into another crystal's structure, and relaxing or resizing it with learned potentials"}, "ground_state": {"method": "r²SCAN", "program": "dft", "energy_above_hull_meV_per_atom": 0}, "notes_on_the_results": {"notes": ["By their coarse meshes of k-points, the list's energies can be several meV off.", "Its Eu has a moment of about 6 μB, which marks it as trivalent, or nearly so. The real trivalent ion has no moment in its ground state, since its orbital moment, which is left out here, cancels its spin. r²SCAN also puts its one empty majority-spin 4f level at or just above the Fermi level, which closes any real gap or makes it far too narrow.", "This is the lowest state found from eight collinear starts. The list's distances and energies, per Eu, are from rougher runs with fewer k-points, on the structure relaxed from parallel spins. With the full k-points, and relaxed only where that promised a gain, the best other state of short period (spins opposed in all of the pairs at 5.62 Å, half at 5.68 Å and none at 5.73 Å) lies 1.7 meV per Eu higher. An order that turns over less often, as with two layers up and two down, or unevenly, as with one spin in four, lies closer to parallel spins, at +1.2 meV per Eu with the full k-points, but isn't counted as the best other state. The list leaves out further states, from +2.7 up."]}}